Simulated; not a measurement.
{"formula": "Sr2Al6O11", "space_group": "Pnnm", "property": "point defect", "of": {"defect": "O vacancy", "site": ["O", "8h", 0.1504, 0.9513, 0.163]}, "method": {"name": "HSE06 supercell at one k-point, with the atoms relaxed from where r²SCAN left them after a search in PBEsol, and corrected for its size, with r²SCAN's changes of energy in a larger supercell of 304 atoms", "program": "VASP 6.6.1, with our DFT code for the band gap and the permittivities, and pydefect 0.10.1 for the correction", "known_error": "Seven anion vacancies' levels were 0.5 eV from measured ones on average; those tests had no larger supercell and no relaxation in the hybrid."}, "notes": ["The remaining notes are on the crystal's structure and ground state.", "The gap in r²SCAN is typically 20 to 30% too narrow, by our tests."], "caution": "Some of these results are doubtful; see the notes after them.", "values": {"host_band_gap_eV": 5.94, "stable_charges": [2, 1, 0], "further_charges_may_be_stable": true, "transition_levels": [{"charges": "+2/+1", "above_valence_band_eV": 3.24, "below_conduction_band_eV": 2.7}, {"charges": "+1/0", "above_valence_band_eV": 3.59, "below_conduction_band_eV": 2.35}], "capture_of_a_carrier": {"charge_before": 1, "captures": "hole", "zero_phonon_line_eV": 3.24, "relaxation_energy_eV": 2.0, "mean_phonon_energy_meV": 62, "huang_rhys_factor": null, "classical_barrier_to_nonradiative_capture_eV": 0.19, "emission_peak_if_radiative_eV": 1.24, "emission_width_at_300_K_eV": 0.91}}, "structure": {"cell": {"a": 4.883, "b": 21.936, "c": 8.404}, "sites": [["Sr", "4g", 0.0392, 0.1545, 0], ["Sr", "4g", 0.3818, 0.6386, 0], ["Al", "2a", 0, 0, 0], ["Al", "2c", 0, 0.5, 0], ["Al", "4e", 0, 0, 0.3331], ["Al", "8h", 0.0085, 0.4256, 0.321], ["Al", "8h", 0.1191, 0.286, 0.2054], ["O", "4g", 0.062, 0.2966, 0], ["O", "4g", 0.3294, 0.4551, 0], ["O", "4g", 0.3267, 0.0558, 0], ["O", "8h", 0.0033, 0.6537, 0.3187], ["O", "8h", 0.0246, 0.7843, 0.2629], ["O", "8h", 0.1504, 0.9513, 0.163], ["O", "8h", 0.1773, 0.5482, 0.1583]], "relaxed_in": "r²SCAN", "starting_structure": "a measured one from the Crystallography Open Database"}, "ground_state": {"method": "r²SCAN", "program": "our DFT code", "energy_above_hull_meV_per_atom": 0, "magnetic_order": "none"}, "notes_on_the_results": {"notes": ["Charges from +2 to 0 were calculated, in a supercell of 152 atoms whose images lie 9.7 Å apart. There, at one mean-value k-point, away from Γ, VASP relaxed 20 defect structures with PBEsol, and then, with r²SCAN, the best at each charge that the defect held. A relaxation stops, often at its first step in the second functional, once it is predicted to gain under 4 meV more in the first or 8 meV in the second, and that gain is counted. One that runs out of steps may have up to 50 meV left. The size correction (after Kumagai and Oba) uses a static permittivity of 9.9 to 11.2 by axis. Each of three sites of O had its own search through the charges. The numbers here are for the site O6, on which the defect costs least in r²SCAN, to within 0.1 eV, in mid-gap. Of the seven sites that O has, only three were calculated.", "VASP then relaxed the perfect cell and three of the defect's structures in HSE06, on the same lattice. The perfect cell's atoms moved by up to 0.01 Å, which gained 0.02 eV, and the defect's structures were given the same moves beforehand. The valence-band top is the perfect cell's highest level, moved by r²SCAN's step from its k-point to the true top. The gap of 5.94 eV is HSE06's by our DFT code on r²SCAN's structure, plus the 0.01 eV by which relaxing widened it at the cell's k-point.", "With r²SCAN, VASP also relaxed the states that are stable or nearly so in a larger supercell, of 304 atoms whose images lie 12.9 Å apart, and corrected them likewise. That changed their energies by −0.01 eV at +2, 0.00 eV at +1 and +0.01 eV at 0. HSE06 wasn't run in that cell, and its energies at those charges are given the same changes.", "As the Fermi level rises through the gap, the defect's charge goes from +2 to +1, then 0. (+2/+1) lies 3.24 eV above the valence-band top and 2.70 eV below the conduction-band bottom. (+1/0) lies 3.59 eV above the valence-band top and 2.35 eV below the conduction-band bottom.", "Counting from the valence-band top, the study from r²SCAN's energies, in HSE06's gap of 5.93 eV on r²SCAN's structure, has (+2/+1) at 3.14 eV; (+1/0) at 3.71 eV.", "At a charge of +2, one O atom nearby moves 1.7 Å, to lie between two empty sites, and then has 4 Al at 1.82 to 2.14 Å. At a charge of +1, with one unpaired electron and 32% of the atoms' spin on one Al, one O atom nearby moves 2.6 Å, into the empty site (so that the vacancy is then on that atom's site), and then has 3 Al at 1.77 to 1.88 Å. At a charge of 0, one O atom nearby moves 2.8 Å, into the empty site (so that the vacancy is then on that atom's site), and then has 3 Al at 1.77 to 1.92 Å.", "The defect's own relaxation in HSE06 gained 0.03 eV at +2, 0.02 eV at +1 and 0.02 eV at 0.", "At a charge of +1 the defect can capture a hole from the valence-band top, which frees 3.24 eV. The atoms then move, by 7.3 amu^½ Å in mass-weighted distance, and give 2.00 eV to phonons, so the emission peaks at 1.24 eV. Of that relaxation, 0.28 eV is the correction for the cell's size, mostly for the ions' polarisation beyond it. The motion and its forces are only those within the cell. By the forces that set off that motion, the phonons' mean energy is 62 meV, and so the Huang–Rhys factor is 32. That makes the band 0.83 eV wide at half its height in the cold, and 0.91 eV at 300 K. The two states' parabolas cross 0.19 eV up, which is the classical barrier to capture without light. Any error in HSE06's gap passes into these energies. Stiff modes rule the phonons' mean energy, and far softer ones the atoms' motion, so that Huang–Rhys factor can't be trusted. In our one test, HSE06 put the emission of C in GaN 0.6 eV too low.", "No run was made at a negative charge, since the search stops where PBEsol shows no level of the defect's own for more electrons, so such a state isn't ruled out.", "The levels on the other sites are only for information, and are from r²SCAN's energies in the first supercell, counted from HSE06's valence-band top. On O1 it costs 0.82 eV more in mid-gap, and has (+2/+1) at 2.13 eV; (+1/0) at 2.63 eV. On O7 it costs 0.19 eV more in mid-gap, and has (+1/0) at 3.67 eV, though that isn't settled. On O7 the levels aren't settled, since at a charge of +2 a run didn't finish or didn't settle. Another site is within 0.1 eV of the cheapest somewhere in the gap, and its donor, acceptor and deepest levels may differ from the reported site's by over 0.25 eV, so the real crystal may have both sites' levels. So a lower state on another site may have been missed.", "At a charge of +1 and 0 the vacancy has moved from the site that is named to a neighbouring one, which may be of another kind. Only the nearest neighbours are listed, so longer bonds may be left out. An element's sites are numbered in the order in which the structure lists them.", "HSE06 often makes so wide a gap too narrow, by a few tenths of an eV or, in the widest, by over 2 eV, so levels may lie further from one edge or both than is given, and one just inside the true gap may be missed."]}, "run_times": {"this_property": ["Our DFT code, r²SCAN single point (76 atoms, 12 k-points): 35 s on 4 vCPUs (Intel Xeon 6975P-C).", "Our DFT code, HSE06 single point with band energies (76 atoms, 8 k-points, bands at 4 k-points): 5.3 min on 32 vCPUs (AMD EPYC).", "Our DFT code, r²SCAN single point with band energies (76 atoms, 24 k-points, bands at 4 k-points): 20 s on 16 vCPUs (AMD EPYC).", "Our DFT code, r²SCAN DFPT Γ-point phonons, permittivity and Born charges with their ground state (76 atoms, 12 k-points, further k-points of its own for the field's response): 8.7 min on 16 vCPUs (AMD EPYC).", "pydefect, finite-size charge corrections, 22 runs: 2 to 5 s each on 4 vCPUs, summing to 70 s.", "Its runs, timed or not, include those on the perfect crystal, and the semilocal search for the defect's structures."]}}